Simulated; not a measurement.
{"formula": "NbV6Mo5", "space_group": "Cmmm", "property": "orbital make-up of the electronic states", "method": {"name": "r²SCAN, with Löwdin's projections of the states", "program": "our DFT code", "known_error": "In our tests on 61 crystals, our DFT code and VASP agreed within 0.05 eV on a centre and 1 point on a share nine times in ten, but another choice of orbitals often changes a share by 10 to 60% of itself, and typically moves a centre by 0.1 eV, or by 0.3 for an early metal's d and 0.7 for a metal's p."}, "notes": ["Our DFT code projects the states on free atoms' orbitals, made orthogonal by Löwdin's method, and our own script averages over energy, so counts and shares are approximate.", "A shell's centre is the mean energy of the middle 80% of its filled states, over all its element's atoms, and its marks are the means around their 10% and 90% points. Its count includes its share of the bonds, so a formally empty shell has one too.", "Energies are from the Fermi level, and states are counted down to −17 eV. A shell may have gaps between its marks, so its centre is a mean and needn't be a level. Weight in a distant band can pull a mark far out, and the centre too.", "Densities of states are of both spins, and are converged to about 5%, except beside narrow peaks and in dips. Those at the Fermi level are averaged over about 0.1 eV, so beside a steep edge they take in its tail.", "The rest of the states lies in shells that aren't named, such as most elements' outer s, or in no orbital, as between the atoms. Most metals' empty p shells aren't projected on, so their neighbours' counts and shares take in part of that weight."], "structure": {"cell": {"a": 4.347, "b": 13.021, "c": 6.144}, "sites": [["Nb", "2a", 0, 0, 0], ["V", "4l", 0, 0.5, 0.2541], ["V", "8n", 0, 0.1691, 0.2529], ["Mo", "2d", 0, 0, 0.5], ["Mo", "4i", 0, 0.3333, 0], ["Mo", "4j", 0, 0.3331, 0.5]], "relaxed_in": "r²SCAN", "starting_structure": "a calculated one from the Alexandria database"}, "values": {"filled_shells": {"Nb 4d": {"electrons_per_atom": 4.4, "centre_eV": -1.91, "lower_mark_eV": -3.7, "upper_mark_eV": -0.3}, "V 3d": {"electrons_per_atom": 3.9, "centre_eV": -1.51, "lower_mark_eV": -3.4, "upper_mark_eV": -0.3}, "Mo 4d": {"electrons_per_atom": 5.4, "centre_eV": -2.09, "lower_mark_eV": -3.7, "upper_mark_eV": -0.5}}, "states_at_the_fermi_level_per_eV_per_atom": 0.87, "mean_states_per_eV_per_atom_in_ranges_from_the_fermi_level": {"−1.5 to 0 eV": 1.42, "−0.3 to 0 eV": 1.34, "0 to 0.3 eV": 0.63, "0 to 1.5 eV": 0.59}, "shares_at_the_fermi_level_percent": {"V 3d": 49, "Mo 4d": 27, "Nb 4d": 8, "the rest": 16}, "states_at_the_fermi_level_per_eV_per_atom_of_its_element": {"Nb 4d": 0.84, "V 3d": 0.86, "Mo 4d": 0.55}}, "ground_state": {"method": "r²SCAN", "program": "our DFT code", "energy_above_hull_meV_per_atom": 28, "magnetic_order": "none"}, "notes_on_the_results": {"notes": ["Within 1.5 eV of the Fermi level the density of states, per eV and atom and averaged over about 0.1 eV, is highest (1.85) at −0.40 eV. It stays above half of that from −2.53 to −0.03 eV, which reaches beyond those 1.5 eV. Within 1.5 eV of the Fermi level it is lowest (0.47) at +0.60 eV."]}, "run_times": {"this_property": ["Our DFT code, r²SCAN single point with density of states (12 atoms, 486 k-points, 2,816-point k-mesh for the density of states): 40 s on 16 vCPUs (AMD EPYC)."]}}